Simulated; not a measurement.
{"formula": "Ti4Co7Ge6", "space_group": "Im-3m", "property": "relaxed structure and formation energy", "method": {"name": "r²SCAN", "program": "dft", "known_error": "On magnetic metals in our tests, it missed measured formation enthalpies by 0.08 eV per atom and volumes by 2% on average. Its competing phases and elements may have used one too. Put on one zero, their energies agreed within 0.13 meV per atom in nine of ten, but about one magnetic run in fifty ended in another state."}, "notes": ["A learned potential took the relaxation's first steps, and DFT finished it. No distortion of lower symmetry was looked for, except any that an order of spins or orbitals brings, so the crystal may be unstable against one.", "The hull is built from a list of measured and predicted phases of these elements, in the same method. Most of those were relaxed by a learned potential and then loosely by DFT, which in a few left the potential's cell as it was.", "In our tests the cohesive energies of 22 transition metals missed by 0.4 eV per atom on average, and a compound carries its elements' errors in proportion.", "The states at the Fermi level are averaged over about 0.1 eV.", "A label such as Co1 counts that element's sites, in the structure's order.", "The formation energy is relative to ω-Ti (lower in r²SCAN than its usual form), ferromagnetic fcc Co (lower in r²SCAN than its usual form) and diamond Ge.", "Our list of phases has no other structure of this formula, so none was compared.", "r²SCAN puts the magnetic metals Cr, Fe and Co too low in energy beside many of their compounds, so one that has been made can seem unstable, most of all where that element is among its competing phases. In our tests, the formation energies of CoSb, Co₂P, Zr₂Co, HfCo₂, FeGe, FeSi and Cr₃Si lay about 0.1 to 0.2 eV per atom above measured ones, but those of Pt's alloys with Cr or Fe (CrPt₃, FePt, FePt₃ and Fe₃Pt) lay about as far below.", "r²SCAN can give a metal moments that are too large, or that the real one lacks, and can choose the wrong order."], "caution": "Some of these results are doubtful; see the notes after them.", "values": {"formation_energy_eV_per_atom": -0.426, "energy_above_hull_meV_per_atom": 30, "cohesive_energy_eV_per_atom": 4.84, "band_gap_eV": 0.0, "states_at_fermi_level_per_eV_per_atom": 0.49, "unenhanced_sommerfeld_coefficient_mJ_per_K2_per_mol_of_atoms": 1.16, "density_g_per_cm3": 7.83, "volume_Å3_per_atom": 12.98, "magnetic_order": "ferrimagnetic", "kind_of_order_is_decided_in_this_method": true, "net_moment_μB_per_formula_unit": 0.95, "dimensions_of_bonding": 3, "is_polar": false, "nearest_neighbours_Å": {"Co–Ge": 2.37, "Ti–Co": 2.69}, "neighbours": {"Ti": "6 Co at 2.69 Å and 6 Ge at 2.73 Å [distorted cuboctahedron]", "Co1": "6 Ge at 2.37 Å [octahedron]", "Co2": "4 Ge at 2.38 Å, 4 Co at 2.69 Å and 4 Ti at 2.69 Å [cuboctahedron]", "Ge": "5 Co (1 at 2.37 and 4 at 2.38 Å) and 4 Ti at 2.73 Å"}, "shortest_distances_of_other_pairs_Å": {"Ge–Ge": 2.87, "Ti–Ti": 3.81}, "lowest_mixture_of_other_formulas": [{"formula": "Co2TiGe", "space_group": "Fm-3m", "share_of_atoms": 0.706, "formation_energy_eV_per_atom": -0.504, "structure_is_from": "the Materials Project"}, {"formula": "TiCoGe", "space_group": "P-62m", "share_of_atoms": 0.176, "formation_energy_eV_per_atom": -0.572, "structure_is_from": "the Materials Project"}, {"formula": "Ge", "share_of_atoms": 0.118}], "energy_above_that_mixture_meV_per_atom": 30}, "structure": {"cell": {"a": 7.613}, "sites": [["Ti", "8c", 0.25, 0.25, 0.25], ["Co", "2a", 0, 0, 0], ["Co", "12d", 0.25, 0, 0.5], ["Ge", "12e", 0.3117, 0, 0]], "relaxed_in": "r²SCAN", "before_relaxation": {"source": "a calculated one from the Materials Project", "space_group": "Im-3m", "cell": {"a": 7.66}, "sites": [["Ti", "8c", 0.25, 0.25, 0.25], ["Co", "2a", 0, 0, 0], ["Co", "12d", 0.25, 0, 0.5], ["Ge", "12e", 0.3126, 0, 0]]}}, "notes_on_the_results": {"notes": ["The relaxed crystal is itself among the listed phases, one from the Materials Project, and the Materials Project or the COD lists a sample in its space group.", "In its magnetic order, a distortion strains the crystal by up to 0.3% and shifts atoms by up to 0.02 Å, which is averaged out in the structure that is given."]}, "run_times": {"relaxation_and_ground_state": ["r²SCAN single point, 3 runs (17 atoms): from 11 s (6×6×6 k-mesh, light settings) to 23 s (6×6×6 k-mesh, spin-polarised, light settings) on 4 vCPUs (AMD EPYC), summing to 46 s.", "r²SCAN single point, 8 runs (spin-polarised): from 9 s (17 atoms, 6×6×6 k-mesh, light settings) to 53 s (34 atoms, 108 k-points, light settings) on 16 vCPUs (AMD EPYC), summing to 3.2 min.", "r²SCAN relaxation, 7 runs (17 atoms, spin-polarised): from 13 s (6×6×6 k-mesh, 4 steps) to 99 s (6×6×6 k-mesh, 7 steps) on 16 vCPUs (AMD EPYC), summing to 4.5 min.", "r²SCAN single point, 4 runs (spin-polarised, light settings): from 62 s to 3.2 min (both of those: 17 atoms, 6×6×6 k-mesh) on 16 vCPUs (AMD EPYC), summing to 9.8 min.", "r²SCAN single point (17 atoms, 4×4×4 k-mesh, spin-polarised): 94 s on 4 vCPUs (AMD EPYC).", "r²SCAN single point with band energies, 2 runs (17 atoms, 500 k-points, spin-polarised): 52 s (bands at 18 k-points) and 97 s (bands at 145 k-points) on 16 vCPUs (AMD EPYC).", "Together these used 5.5 vCPU-hours."]}}